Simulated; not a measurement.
{"step": "Ir(EtCp)(chd)* → Ir(cyclo[C(CHCH3)CHCHCHCH])(chd)* + H*", "covered_by": "O*, 14 in the cell, or 7.7 a nm²", "abbreviations": {"EtCp": "ethylcyclopentadienyl, C7H9", "chd": "1,3-cyclohexadiene, C6H8"}, "face": "Ir(211)", "about": "Part of a network of reactions for the thermal atomic layer deposition of Ir on itself. The slab was cut from the crystal at rev-vdW-DF2's lattice (a = 3.859 Å), and is 8.5 Å thick, with its lowest 50% of atoms held. It has (111) terraces three atoms wide, between (100) steps. In rev-vdW-DF2's tests of this slab with Cl, CO and an adatom, a finer k-mesh than the energies' moved an energy of adsorption by up to 0.008 eV (0.4%), a wider cell (where the site was the same) by 0.009 eV (0.5%), and more held layers by 0.02 eV (1.2%), where the percentages are of those energies' mean size.", "method": "Plane-wave PAW DFT in our DFT code. rev-vdW-DF2 made the structures and vibrations, from starts that learned potentials proposed, and r²SCAN+rVV10, optB88-vdW and RPBE are single points on those structures. optB88-vdW is close kin to rev-vdW-DF2, so their agreement shows little. RPBE has no dispersion, so it binds large fragments too weakly, to the slab and to each other. A star marks what is adsorbed. Energies are electronic, with no zero-point energy unless they say so. PET-MAD ran with D3 dispersion. The slab is Ir120, with its lowest 60 atoms held, in a cell of 1.82 nm² by 27.5 Å, with a dipole correction. Its k-mesh is 2×2 shifted for structures and 2×2 shifted for energies, which are extrapolated from a Gaussian smearing of 0.2 eV. Each energy had a search for lower electronic states. rev-vdW-DF2's also tested for a magnet, and the other methods have spin only where it found one. In a bond or a structure the slab's atoms are marked (s) and the layer's (l), and z is from the slab's highest atom under the layer alone. Atoms count as bonded within 1.22 times the sum of their covalent radii plus 0.1 Å, and hollows of different stacking aren't told apart. Wavenumbers are with the slab held still, so by the reduced mass the stretch of a bond to one of its atoms is too low, by up to about half where that atom is much the lighter. The layer is held still too, so the stretch of a heavy atom's bond to one of its light atoms can be several times too low. The layer's copies are spectators, and whatever the equation names is added to them. Every structure has that same count, which stay whole on the slab but are arranged anew, and its energy is taken against the layer alone, as its own search arranged it, which needn't be the lowest way. What is added can squeeze the spectators into the rest of a small cell, which can cost more than on a wide face at this coverage. Only a metal atom that is added, bare or in a complex, may bond to spectators, and not if one of its ligands is their like. Any other bond to one counts as another species, and so as another step. Whether such a layer would form, or last at a process's temperature, isn't tested here. Each reactant and product is at its lowest found, in a cell of its own with the whole layer. But Ir(EtCp)(chd)* was sought by landing the free molecule, so a lower form may lie behind a barrier. A path may pass through such a form, and the values still count from the given one.", "the_layer_alone_in_rev-vdW-DF2": {"copies_by_their_bonds": {"O to 2 Ir": 10, "O to 3 Ir": 4}}, "search": "The learned potential PET-MAD began 18 scans and 40 guesses with the bonds half made, tried tops in 112 further arrangements of the spectators, and refined the lowest. DFT tried 3 of its lowest paths, and a lower one may exist. Moves between sites, of the spectators too, are taken to be faster than the step.", "known_errors": ["Against 15 barriers of small molecules on Ru, Rh, Ir and NiAl, derived from measurements (three are those of functionals that match molecular beams, one of them RPBE), the mean absolute error was 0.41 eV (46% of the mean size) in rev-vdW-DF2, 0.50 (55%) in r²SCAN+rVV10, 0.35 (39%) in optB88-vdW and 0.16 (18%) in RPBE. On average rev-vdW-DF2 put the 7 from the gas 0.56 eV (77%) too low, the 5 splittings on the surface 0.29 eV (31%) too low and the 3 recombinations 0.28 eV (22%) too high. In rev-vdW-DF2, 29 differences between them of over 0.2 eV (0.87 on average) were 58% off, and 86% had the right sign. So rev-vdW-DF2 missed our pass mark (0.2 eV and 25%, with differences under 50% off and 85% right in sign). RPBE met it. Trends between faces are barely tested. No measured case had a halogen, a precursor or a large ligand, or was on Mo or a silicide.", "In all 26 whole reactions that were checked against tabulated enthalpies (of metal halides, carbonyls and RuO₄), all four methods put the way from the gaseous precursor to the film too far uphill, by a mean 1.6 to 1.9 eV a molecule (47% to 57% of the mean size). Their spread doesn't show this error, and how it's shared among the steps is unknown.", "That check is of clean faces. Among spectators only two values were checked, water's binding among O on Ru and CO's barrier to burning among O on Rh (with 0.44 of a layer, against the measured 0.5), and the mean absolute error was 0.18 eV (20% of the mean size) in rev-vdW-DF2, 0.33 (37%) in r²SCAN+rVV10, 0.18 (21%) in optB88-vdW and 0.27 (30%) in RPBE. These are too few for a pass.", "A lower arrangement may exist. A fragment that is no step's reactant has seldom had such a start.", "Of 161 random states and tops on covered faces, a search twice as long from another seed found one lower by over 0.1 eV for 29 (18%), by 1.12 eV at most, and only a higher one for 25. It found one for 1 of the 2 that had none.", "In 14 random cases with no spin in the narrower cells, VASP's r²SCAN+rVV10 gave the saddles' heights over their two ends within 0.008 eV of this program's on average (1.0% of their mean size), and 0.04 eV at worst."], "outcome": "The top is a saddle that was converged on DFT's forces, with a negative curvature along its mode. DFT relaxations from its two sides gave the structures before and after it. Those could stop at 0.05 eV/Å, so either may be a shelf and no true minimum. It's the highest point of a path of several stages, not all of which DFT followed.", "top_above_the_reactants_eV": {"covered": {"rev-vdW-DF2": 0.81, "r²SCAN+rVV10": 1.05, "optB88-vdW": 0.8, "RPBE": 0.55, "range": "0.50 eV, 62% of their mean size (0.25 eV without RPBE)"}, "clean": {"rev-vdW-DF2": 0.31, "r²SCAN+rVV10": 0.26, "optB88-vdW": 0.37, "RPBE": 0.4}}, "top_above_the_free_molecule_eV": {"covered": {"rev-vdW-DF2": -1.31, "r²SCAN+rVV10": -2.27, "optB88-vdW": -1.16, "RPBE": 2.87, "range": "5.14 eV, 270% of their mean size (1.11 eV without RPBE)", "signs": "differ, but only by RPBE's"}, "clean": {"rev-vdW-DF2": -4.66, "r²SCAN+rVV10": -5.43, "optB88-vdW": -4.47, "RPBE": -1.51}}, "rise_of_the_top_from_the_clean_face_eV": {"rev-vdW-DF2": 3.35, "r²SCAN+rVV10": 3.15, "optB88-vdW": 3.31, "RPBE": 4.38, "range": "1.23 eV, 35% of their mean size (0.20 eV without RPBE)", "signs": "agree"}, "entrance": "PET-MAD pressed the molecule through the layer onto the slab and lifted it off in several ways, and DFT relaxed only the highest point of the lowest one or two, with the height of its centre held and springs that keep its bonds from stretching far, which can raise it. A point whose layer then moved by over 0.8 Å is passed over, so the easiest way in may be lower. It lay 2.1 Å from the slab, and at -0.77 eV against the free molecule in rev-vdW-DF2. So no clear barrier over the gas was seen, but the potential may hide one further in. In rev-vdW-DF2 it takes 2.5 eV/Å to hold it there, so it's on a steep slope, and the top lies elsewhere. The layer moved by up to 0.5 Å in that relaxation, so a point further in may lie higher.", "rates": {"about": "By transition-state theory, at kT/h over the highest in free energy of the top and the two sides, with no tunnelling, diffusion or count of equivalent paths. Where two fragments meet, a constant is per site, and is to be multiplied by both coverages. The adsorbate's atoms vibrate harmonically on a rigid slab, with imaginary modes and those under 50 cm⁻¹ raised to that, which understates the entropy of what is loosely bound. They leave out the layer's own vibrations and the entropy of its arrangements. The products apart have no energy here, so no rise to them is counted.", "°C": [200, 300, 400], "forward": {"rev-vdW-DF2_zero_point_change_to_the_top_eV": -0.06, "rev-vdW-DF2_prefactor_over_the_top_at_300_°C_per_s": "4.9e+12", "log10_rate_constant_per_s": {"rev-vdW-DF2": [4.6, 6.0, 7.1], "r²SCAN+rVV10": [2.1, 3.9, 5.3], "optB88-vdW": [4.7, 6.2, 7.2], "RPBE": [7.4, 8.3, 9.0], "range": [5.3, 4.4, 3.7], "range_without_RPBE": [2.6, 2.3, 1.9]}}, "from_the_gas": {"about": "Of an ideal gas that is trapped at every collision, and then either leaves or takes this step, on 15 sites a nm². It assumes a free way to where the path begins, which may be a ready hole in the layer, so the real chance may be orders of magnitude lower.", "collisions_per_site_and_s_at_10_Pa": [4200.0, 3800.0, 3500.0], "log10_chance_per_collision_if_the_way_in_is_free": {"rev-vdW-DF2": [0.0, 0.0, 0.0], "r²SCAN+rVV10": [0.0, 0.0, 0.0], "optB88-vdW": [0.0, 0.0, 0.0], "RPBE": [-37.8, -32.5, -28.8], "range": [37.8, 32.5, 28.8], "range_without_RPBE": [0.0, 0.0, 0.0]}}}, "in_rev-vdW-DF2": {"apart": {"Ir(EtCp)(chd)*": "Ir to 5 Ir; C to 1 Ir (×6); H to 1 Ir"}, "along_the_path": {"before": {"eV_against_the_top_on_the_structures_mesh": -0.62, "parting_C6–H7_Å": 1.1, "bonded": "Ir to 5 Ir; C to 1 Ir (×6)"}, "top": {"eV_against_the_top_on_the_structures_mesh": 0.0, "parting_C6–H7_Å": 1.24, "bonded": "Ir to 5 Ir; C to 1 Ir (×7); H to 1 Ir"}, "after": {"eV_against_the_top_on_the_structures_mesh": -0.39, "parting_C6–H7_Å": 2.31, "bonded": "Ir to 5 Ir; C to 1 Ir (×7); H to 2 Ir"}}, "at_the_top": {"bonds_to_the_slab_Å": {"Ir1–Ir(s)": [2.63, 2.67, 2.73, 2.76, 2.84], "C6–Ir(s)": [2.45], "H7–Ir(s)": [1.91], "C9–Ir(s)": [2.17], "C10–Ir(s)": [2.13], "C14–Ir(s)": [2.34], "C16–Ir(s)": [2.19], "C20–Ir(s)": [2.2], "C22–Ir(s)": [2.19]}, "own_bonds_Å": {"C2–C6": 1.52, "C6–H7": 1.24, "C6–C9": 1.49, "C9–C10": 1.51, "Ir1–C12": 2.19, "C10–C12": 1.52, "C12–C14": 1.5, "C9–C16": 1.47, "C14–C16": 1.43, "Ir1–C18": 2.2, "C18–C20": 1.47, "C20–C22": 1.43, "C22–C24": 1.52, "C24–C27": 1.54, "Ir1–C30": 2.17, "C18–C30": 1.42, "C27–C30": 1.51}, "bader_charge_e": 0.36, "bader_charges_e": {"Ir1": 0.25, "C2": 0.04, "C6": -0.03, "C9": -0.08, "C10": -0.09, "C12": -0.09, "C14": -0.06, "C16": -0.09, "C18": -0.07, "C20": -0.1, "C22": -0.08, "C24": 0.05, "C27": 0.05, "C30": -0.08}, "work_function_eV": {"the_layer_alone": 6.82, "with_it": 4.86}, "wavenumbers_cm-1": "69i 68 76 95 105 121 129 159 177 188 200 211 223 245 273 297 347 373 389 420 432 459 514 537 542 572 589 630 726 736 760 799 819 833 846 867 874 886 899 906 913 937 961 970 980 991 1004 1012 1031 1045 1070 1071 1079 1124 1132 1147 1152 1173 1216 1224 1226 1268 1297 1301 1327 1329 1359 1361 1365 1393 1404 1408 1432 1437 1444 1453 1591 2882 2897 2934 2951 2955 2967 2968 3021 3027 3031 3032 3038 3044 3057 3095 3106", "to_the_nearest_spectators_Å": ["H21–O(l) 2.23", "H19–O(l) 2.56", "C14–O(l) 2.70"], "structure_Å": "Ir1 0.00 0.00 0.77; C2 3.26 5.37 3.50; H3 3.28 6.43 3.76; H4 4.29 5.05 3.29; H5 2.88 4.80 4.36; C6 2.35 5.15 2.29; H7 2.83 5.94 1.47; H8 1.37 5.64 2.36; C9 2.23 3.79 1.72; C10 0.97 3.12 1.22; H11 0.03 3.66 1.40; C12 1.01 1.69 1.73; H13 0.53 1.70 2.72; C14 2.48 1.47 1.93; H15 2.89 0.54 2.32; C16 3.17 2.71 2.06; H17 4.07 2.86 2.65; C18 0.01 -1.72 2.13; H19 0.98 -2.20 2.05; C20 -1.17 -2.58 1.94; H21 -0.99 -3.65 2.06; C22 -2.49 -2.06 2.14; H23 -3.29 -2.80 2.21; C24 -2.73 -0.79 2.94; H25 -3.42 -1.05 3.75; H26 -3.27 -0.04 2.34; C27 -1.45 -0.17 3.55; H28 -1.57 0.92 3.61; H29 -1.35 -0.53 4.59; C30 -0.15 -0.51 2.87; H31 0.74 -0.17 3.41; Ir(s) -0.39 1.20 -1.58; Ir(s) 0.18 -1.44 -1.59; Ir(s) 2.02 0.29 -0.89; Ir(s) -2.47 0.81 -0.05; Ir(s) -1.98 -1.90 0.01; Ir(s) 3.23 4.73 0.04; Ir(s) 1.43 3.03 -0.86; Ir(s) 3.79 2.03 0.08; O(l) -0.72 -5.69 1.21; O(l) 1.71 -3.81 0.20; O(l) 4.97 0.83 1.09"}}, "notes": ["On the clean face, the saddle's mode hardly changes the reacting C–H distance, so it's mainly another motion, such as a turn, a slide or an approach to the slab.", "The two faces' tops are bound in unlike ways, so their difference includes a change of path.", "In RPBE the reactant lies above the free molecule at this structure, so barriers and rates from that state mean little there."], "doubts": ["Some of these results are doubtful; see the notes after them."], "notes_on_the_results": {"doubts": ["Ir(EtCp)(chd)* has a ring that lies on the surface, and holds its Ir by only one carbon, so it's well on the way to splitting.", "Ir(EtCp)(chd)* on the clean face has a ring that lies on the slab, and holds its Ir by only one carbon, so it's well on the way to splitting."]}, "run_times": ["a search for a fragment's layers with the learned potential PET-MAD (158 atoms): 4,424 s on 16 vCPUs (AMD EPYC).", "anneals by molecular dynamics, and relaxations with a learned potential, and not DFT (134 atoms): 85 s on one shared H100.", "relaxations with a learned potential, and not DFT (134 atoms): 1 s on one shared H100.", "rev-vdW-DF2 relaxation of a slab in our DFT code, 4 runs (134 atoms): 183 to 268 s each on 16 vCPUs (AMD EPYC, Intel Xeon).", "rev-vdW-DF2 single point on a slab in our DFT code, with a search for lower electronic states, 4 runs (134 to 165 atoms): 111 to 935 s each on 16 vCPUs (AMD EPYC, Intel Xeon).", "a search for a fragment's poses with the learned potential PET-MAD (151 atoms): 2,101 s on 16 vCPUs (AMD EPYC).", "a search for a step's saddles with the learned potential PET-MAD, 2 runs (151 to 165 atoms): 2,630 to 4,378 s each on 16 vCPUs (AMD EPYC, Intel Xeon).", "a search for a fragment's poses among spectators with the learned potential PET-MAD (165 atoms): 1,675 s on 16 vCPUs (AMD EPYC).", "rev-vdW-DF2 search for a saddle and its ends in our DFT code, with the learned potential PET-MAD choosing the steps, 2 runs (165 atoms): 2,305 to 4,741 s each on 16 vCPUs (AMD EPYC, Intel Xeon).", "r²SCAN+rVV10 single point on a slab in our DFT code, with a search for lower electronic states, 2 runs (134 to 165 atoms): 614 to 823 s each on 16 vCPUs (Intel Xeon).", "optB88-vdW single point on a slab in our DFT code, with a search for lower electronic states, 2 runs (134 to 165 atoms): 100 to 332 s each on 16 vCPUs (AMD EPYC, Intel Xeon).", "RPBE single point on a slab in our DFT code, with a search for lower electronic states, 2 runs (134 to 165 atoms): 179 to 224 s each on 16 vCPUs (Intel Xeon).", "rev-vdW-DF2 force constants of an adsorbate by finite differences in our DFT code, 6 runs (165 atoms): 1,357 to 6,938 s each on 16 vCPUs (AMD EPYC, Intel Xeon)."]}